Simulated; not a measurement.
{"formula": "CsSr2Nb3O10", "space_group": "P4/mmm", "property": "surface energy and band edges", "of": {"face": "(1 0 2)", "terminations": ["O (out of NbO3), with SrO at 0.78 Å and Nb at 1.57 Å beneath it as cut", "O, with NbO2 (out of NbO3) at 0.87 Å and SrO at 1.62 Å beneath it as cut"]}, "method": {"name": "r²SCAN on a slab", "program": "dft"}, "notes": ["The cut isn't flat, but goes round some atoms.", "The cut breaks 11.7 Sr–O (2.62 to 2.97 Å), 5.9 Cs–O (3.21 Å) and 5.9 Nb–O (1.97 to 2.40 Å) bonds per nm², for the two new faces together.", "The slab's two sides differ, so its energy and stress are their means, and any pair of numbers is in the order of the terminations.", "The slab is bare and stoichiometric. A learned potential (PET-OMat) chose its cut and starting positions, from which r²SCAN relaxed it, with its middle held.", "The remaining notes are on the crystal's structure and ground state.", "The gap in r²SCAN is typically 20 to 30% too narrow, by our tests."], "caution": "Some of these results are doubtful; see the notes after them.", "values": {"mean_surface_energy_J_per_m2": null, "ionisation_energy_eV": null, "electron_affinity_eV": null}, "structure": {"cell": {"a": 3.944, "c": 15.415}, "sites": [["Cs", "1a", 0, 0, 0], ["Sr", "2g", 0, 0, 0.3562], ["Nb", "1d", 0.5, 0.5, 0.5], ["Nb", "2h", 0.5, 0.5, 0.2178], ["O", "2e", 0, 0.5, 0.5], ["O", "2h", 0.5, 0.5, 0.1036], ["O", "2h", 0.5, 0.5, 0.3736], ["O", "4i", 0, 0.5, 0.2443]], "relaxed_in": "r²SCAN", "starting_structure": "a calculated one from the Materials Project", "slab": {"atoms": 80, "thickness_A": 17.6, "surface_cell": {"a": 3.94, "b": 17.32, "gamma": 90.0}}}, "ground_state": {"method": "r²SCAN", "program": "dft", "energy_above_hull_meV_per_atom": 0, "magnetic_order": "none"}, "notes_on_the_results": {"notes": ["More than 3.5 Å below the face, neighbouring atoms move 1.4 Å against each other as the slab relaxes, so it may no longer be a piece of this crystal. So its figures are unreliable, and none is given as a value."], "on_the_method": {"known_error": "None applies, since it gives no value."}}, "run_times": {"this_property": ["The learned potential PET-OMat, first guess at the structure, which DFT may not use (16 atoms): 14 s on 4 vCPUs (AMD EPYC).", "The learned potential PET-OMat, screening and relaxations of candidate slabs, 5 runs (at most 128 atoms): from 1.8 min (1 face) to 9.5 min (13 faces) on 16 vCPUs, summing to 26 min.", "r²SCAN single point, 16 runs: from 20 s (96 atoms, 2 k-points, cell with vacuum) to 4.1 min (96 atoms, 42 k-points, cell with vacuum) on 16 vCPUs, summing to 24 min.", "r²SCAN single point, 6 runs: from 12 s (16 atoms, 84 k-points) to 24 s (32 atoms, 48 k-points) on 4 vCPUs (AMD EPYC), summing to 98 s.", "r²SCAN relaxation in a fixed cell, 6 runs (cell with vacuum): from 26 s (48 atoms, 5 k-points, 8 steps) to 11 min (80 atoms, 12 k-points, 14 steps) on 16 vCPUs, summing to 20 min.", "r²SCAN single point with band energies, 3 runs (cell with vacuum): from 2.8 min (80 atoms, 16 k-points, bands at 21 k-points) to 6.0 min (192 atoms, 6 k-points, bands at 10 k-points) on 16 vCPUs, summing to 12 min.", "r²SCAN single point with band energies (16 atoms, 36 k-points, bands at 1 k-point): 7 s on 4 vCPUs (AMD EPYC).", "HSE06 single point with band energies (16 atoms, 36 k-points, bands at 2 k-points): 12 s on 16 vCPUs (AMD EPYC).", "HSE06 single point (96 atoms, 2 k-points, cell with vacuum): 5.1 min on 16 vCPUs (AMD EPYC).", "Together these used 24 vCPU-hours.", "These runs were for 5 cuts of its faces together."]}}